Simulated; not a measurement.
{"formula": "MnAu3Al2", "space_group": "Cmmm", "property": "relaxed structure and formation energy", "method": {"name": "r²SCAN", "program": "our DFT code", "known_error": "On magnetic metals in our tests, it missed measured formation enthalpies by 0.08 eV per atom and volumes by 2% on average. Its competing phases and elements may have used any of our builds. Put on one zero, their energies agreed within 0.13 meV per atom in nine of ten, but about one magnetic run in fifty ended in another state."}, "notes": ["A learned potential took the relaxation's first steps, and DFT finished it. No distortion of lower symmetry was looked for, except any that an order of spins or orbitals brings, so the crystal may be unstable against one.", "The values with spin–orbit coupling rest on a further run, with no atom moved and the spins started along c. All the others leave it out. In our tests on six compounds, our DFT code and VASP differed by 0.01 eV per atom on average in the coupling's effect on the formation energy.", "The hull is built from a list of measured and predicted phases of these elements, in the same method. Most of those were relaxed by a learned potential and then loosely by DFT, which in a few left the potential's cell as it was.", "In our tests the cohesive energies of 22 transition metals missed by 0.4 eV per atom on average, and a compound carries its elements' errors in proportion.", "The states at the Fermi level are averaged over about 0.1 eV.", "A label such as Au1 counts that element's sites, in the structure's order.", "The formation energy is relative to antiferromagnetic δ-Mn (lower in r²SCAN than its usual form), fcc Au and fcc Al.", "Our list of phases has no other structure of this formula, so none was compared.", "r²SCAN can give a metal moments that are too large, or that the real one lacks, and can choose the wrong order."], "structure": {"cell": {"a": 4.345, "b": 13.069, "c": 6.821}, "sites": [["Mn", "4i", 0, 0.172, 0], ["Au", "4k", 0, 0, 0.2381], ["Au", "8n", 0, 0.3341, 0.2673], ["Al", "2b", 0.5, 0, 0], ["Al", "2c", 0.5, 0, 0.5], ["Al", "4j", 0, 0.161, 0.5]], "relaxed_in": "r²SCAN", "before_relaxation": {"source": "a calculated one from the Alexandria database", "space_group": "Cmmm", "cell": {"a": 4.417, "b": 13.381, "c": 6.686}, "sites": [["Mn", "4i", 0, 0.1705, 0], ["Au", "4k", 0, 0, 0.2437], ["Au", "8n", 0, 0.3347, 0.262], ["Al", "2b", 0.5, 0, 0], ["Al", "2c", 0.5, 0, 0.5], ["Al", "4j", 0, 0.1634, 0.5]]}}, "values": {"formation_energy_eV_per_atom": -0.325, "energy_above_hull_meV_per_atom": 68, "cohesive_energy_eV_per_atom": 3.77, "band_gap_eV": 0.0, "states_at_fermi_level_per_eV_per_atom": 0.29, "unenhanced_sommerfeld_coefficient_mJ_per_K2_per_mol_of_atoms": 0.68, "density_g_per_cm3": 12.0, "volume_Å3_per_atom": 16.14, "magnetic_order": "antiferromagnetic", "kind_of_order_is_decided_in_this_method": true, "net_moment_μB_per_formula_unit": 0.0, "formation_energy_with_spin_orbit_eV_per_atom": -0.348, "band_gap_with_spin_orbit_eV": 0.0, "states_at_fermi_level_with_spin_orbit_per_eV_per_atom": 0.29, "dimensions_of_bonding": 3, "is_polar": false, "nearest_neighbours_Å": {"Au–Al": 2.69, "Mn–Au": 2.77}, "neighbours": {"Mn": "8 Au (2 at 2.77, 2 at 2.79 and 4 at 2.84 Å), 2 Mn at 2.98 Å and 2 Al at 3.13 Å", "Au1": "6 Al (2 at 2.71, 2 at 2.76 and 2 at 2.81 Å), 2 Mn at 2.77 Å and 4 Au at 3.08 Å", "Au2": "5 Al (3 at 2.69, 1 at 2.76 and 1 at 2.83 Å), 3 Mn (1 at 2.79 and 2 at 2.84 Å) and 5 Au (2 at 3.08, 2 at 3.09 and 1 at 3.18 Å)", "Al1": "8 Au (4 at 2.71 and 4 at 2.83 Å) and 4 Mn at 3.13 Å", "Al2": "8 Au (4 at 2.69 and 4 at 2.81 Å) and 4 Al at 3.02 Å", "Al3": "8 Au (4 at 2.69 and 4 at 2.76 Å) and 4 Al (2 at 3.02 and 2 at 3.18 Å)"}, "lowest_mixture_of_other_formulas": [{"formula": "Mn2Au3", "space_group": "I4/mmm", "share_of_atoms": 0.417, "formation_energy_eV_per_atom": -0.326, "structure_is_from": "Alexandria"}, {"formula": "AuAl2", "space_group": "Fm-3m", "share_of_atoms": 0.4, "formation_energy_eV_per_atom": -0.483, "structure_is_from": "the Materials Project"}, {"formula": "Au7Al4", "space_group": "P2_1/m", "share_of_atoms": 0.183, "formation_energy_eV_per_atom": -0.349, "structure_is_from": "our own calculations"}], "energy_above_that_mixture_meV_per_atom": 68}, "notes_on_the_results": {"notes": ["Its electrons could fill whole bands, but these overlap the next by at least 1.77 eV."]}, "run_times": {"relaxation_and_ground_state": ["The learned potential PET-OMat, first guess at the structure, which DFT may not use (12 atoms): 8 s on 4 vCPUs (Intel Xeon).", "Our DFT code, r²SCAN single point, 4 runs (12 atoms, spin-polarised): from 14 s (48 k-points) to 47 s (160 k-points, light settings) on 4 vCPUs (AMD EPYC), summing to 2.0 min.", "Our DFT code, r²SCAN single point, 13 runs (spin-polarised): from 11 s (24 atoms, 80 k-points, light settings) to 83 s (24 atoms, 240 k-points) on 16 vCPUs, summing to 5.3 min.", "Our DFT code, r²SCAN relaxation, 3 runs (spin-polarised): from 37 s (12 atoms, 192 k-points, 9 steps) to 2.3 min (24 atoms, 96 k-points, 6 steps) on 16 vCPUs, summing to 3.8 min.", "Our DFT code, r²SCAN single point with band energies (24 atoms, 240 k-points, bands at 130 k-points, spin-polarised): 69 s on 16 vCPUs (AMD EPYC).", "Our DFT code, r²SCAN single point with density of states (24 atoms, 64 k-points, 512-point k-mesh for the density of states, spin-polarised): 44 s on 16 vCPUs (AMD EPYC).", "Our DFT code, r²SCAN+SOC single point with density of states (24 atoms, 64 k-points, 512-point k-mesh for the density of states): 2.8 min on 16 vCPUs (Intel Xeon).", "Together these used 3.8 vCPU-hours."]}}